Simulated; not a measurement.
{"property": "migration barrier of a dopant or an impurity", "host": "ZnS", "host_structure": "zinc-blende", "guest": "Ti", "defect": "interstitial Ti", "charge": 1, "unpaired_electrons": 3, "choice_of_charge": "A rough first look in r²SCAN tried the charges +4, +3, +2, +1 and 0. This one was taken as the lowest of those over part of the gap. It needn't be the stable one at a given Fermi level.", "definition": "The highest point of the lowest path that was found on which the guest can travel without end in at least one direction, counted from the defect's lowest form (a form is a relaxed local minimum), at a fixed charge and spin. As for diffusion in equilibrium, the path needn't pass through that form, though a guest that starts there has to get out of it first. The guest may take a host atom's site while that atom stays beside it (within 3.3 Å for the lowest form, unless the path has a lower one, and about 4.7 Å on the way, or 0.3 Å more in the larger cell). It leaves out the energy to form the defect, and any trapping at others.", "method": "Plane-wave PAW DFT in our DFT code, on the host's r²SCAN lattice, with the supercell fixed and all atoms free. Forms were relaxed from many starts and joined by climbing-image elastic bands, in r²SCAN at 420 eV, in 64 sites with 2×2×2 k-points. The search then went on from its low forms and hops in 216 sites with one mean-value k-point. In all it took 177 relaxations and 98 bands in r²SCAN. r²SCAN's barrier is from single points on the deciding structures, at 520 eV with 2×2×2 k-points. HSE06's adds to each of those the change from r²SCAN to HSE06 in the 64-site cell, where both relaxed the forms and the bands. HSE06 had no search of its own. The number of unpaired electrons was held, and a path on which it changes could be lower. A charged cell has a uniform background, and no correction, which would nearly cancel in a barrier. There is no zero-point, thermal, spin–orbit or added dispersion term.", "known_errors": "Against measured barriers of interstitials, r²SCAN missed 13 in covalent semiconductors, mostly silicon, by 0.11 eV on average (at worst 0.75 too low); 5 of H, Li and He in TiO₂, SnO₂ and In₂O₃ by 0.42 eV on average (at worst 1.15 too low); and 10 loosely measured ones, most in nitrides, by 0.43 eV on average (at worst 1.15 too low). HSE06 did about as well. None was of a halogen or in HfO₂, ZrO₂ or Al₂O₃, and a measured barrier can include trapping or be along a harder direction. The search can miss a lower form or path. A second one, with other random starts and twice the effort, moved 3 of 97 barriers by over 0.1 eV. VASP, on the same structures, came within 0.02 eV of 18 r²SCAN barriers of closed-shell defects in hosts with a gap, on average, and 0.11 at worst.", "doubts": ["Some of these results are doubtful; see the notes after them."], "migration_barrier_eV": {"r2SCAN": 1.48, "HSE06": 1.52}, "r2SCAN_barrier_is_for_travel": "in all three dimensions", "directions": {"about": "These are r²SCAN's as relaxed, and those by extent count from form A. Directions and planes are in the conventional cell, and stand for their equivalents, which together may span more dimensions than one path does. All but the lowest had a lighter search, and so are upper bounds.", "r2SCAN_barriers_by_extent_of_travel_eV": {"in all three dimensions": 1.48}}, "path": {"about": "Structures and energies here are r²SCAN's as relaxed, before the final single points, and energies count from form A. A letter stands for all of a form's copies by symmetry, and a hop may be taken either way. Up to five of the lowest forms are listed, with those on the path. Other atoms than those named may lie well off their sites.", "forms": {"A": {"r2SCAN_energy_eV": 0.0, "is": "Ti between the sites. Nearest to the guest are 4 Zn at 2.60 to 2.61 Å and 6 S at 2.68 Å."}, "B": {"r2SCAN_energy_eV": 0.85, "is": "Ti between the sites. Nearest to the guest are 4 S at 2.43 to 2.52 Å, 3 Zn at 2.69 to 2.70 Å and 3 Zn at 3.02 Å."}, "C": {"r2SCAN_energy_eV": 0.92, "is": "Ti on a site of Zn, with a displaced Zn atom 2.7 Å from it. Nearest to the guest are 4 S at 2.46 to 2.47 Å and 1 Zn at 2.67 Å."}, "D": {"r2SCAN_energy_eV": 1.2, "is": "Ti on a site of Zn, with a displaced Zn atom 2.6 Å from it. Nearest to the guest are 4 S at 2.44 to 2.52 Å and 1 Zn at 2.58 Å."}}, "hops": [{"hop": 1, "between": ["B", "A"], "largest_moves": "Ti by 2.4 Å", "r2SCAN_energies_along_it_eV": [0.85, 0.9, 1.21, 1.48, 1.02, 0.31, 0.0], "is_the_highest": true, "its_moments_or_occupations_change_on_the_way": true}], "a_sequence_of_hops_that_repeats": [1, 1], "at_the_highest_saddle": "Nearest to the guest are 3 S at 2.37 to 2.55 Å, 1 Zn at 2.49 Å and 2 Zn at 2.78 Å."}, "other_spins_with_energies_over_this_lowest_form": [{"unpaired_electrons": 1, "lowest_form_eV": {"r2SCAN": 0.54, "HSE06": 0.53}, "top_of_its_path_eV": {"r2SCAN": 1.22, "HSE06": 1.34}}], "r2SCAN_as_relaxed_by_sites_in_the_supercell_eV": {"64": 1.54, "216": 1.48, "64, for the larger cell's form and saddle": 1.54}, "structures": {"about": "The cells are the host's r²SCAN ones. The atoms are those within 4.5 Å of the guest, in Å from it, as r²SCAN relaxed them. The saddle needn't lie beside the lowest form.", "space_group": "F-43m (216)", "conventional_cell_ang": [[5.389, 0.0, 0.0], [0.0, 5.389, 0.0], [0.0, 0.0, 5.389]], "supercell_ang": [[0.0, -16.167, 0.0], [-16.167, 0.0, 0.0], [0.0, 0.0, -16.167]], "lowest_form": ["Ti 0.00 0.00 0.00", "Zn 1.50 1.50 1.50", "Zn -1.50 1.50 -1.51", "Zn -1.51 -1.51 1.50", "Zn 1.50 -1.51 -1.51", "S 0.00 0.00 2.68", "S 0.00 2.68 0.00", "S -2.68 0.00 0.00", "S 2.68 0.00 0.00", "S 0.00 -2.68 0.00", "S 0.00 0.00 -2.68", "Zn -1.36 4.04 1.36", "Zn -1.36 1.36 4.04", "Zn 1.36 -1.36 4.04", "Zn 1.36 4.04 -1.36", "Zn -4.05 1.36 1.36", "Zn 4.04 1.36 -1.36", "Zn 4.04 -1.36 1.36", "Zn 1.36 -4.05 1.36", "Zn 1.36 1.36 -4.05", "Zn -4.05 -1.36 -1.36", "Zn -1.36 -1.36 -4.05", "Zn -1.36 -4.05 -1.36"], "highest_saddle": ["Ti 0.00 0.00 0.00", "S -0.18 -1.07 -2.11", "S -0.19 2.11 1.07", "Zn -2.27 0.74 -0.73", "S 2.29 -0.80 0.81", "Zn 1.11 -2.47 -0.66", "Zn 1.11 0.66 2.47", "S -3.03 -0.81 0.81", "Zn -1.61 -2.16 2.16", "S 2.30 1.85 -1.85", "Zn 1.05 0.50 -3.31", "Zn 1.05 3.31 -0.50", "S -0.32 -3.55 0.80", "S -0.32 -0.80 3.55", "Zn 3.72 0.53 -0.53", "Zn -1.75 -2.27 -3.33", "Zn -1.75 3.33 2.27", "S -3.29 2.09 -2.09"]}, "notes_on_the_results": {"doubts": ["If the spin changes on the way, to 1 unpaired electrons, the barrier in r²SCAN could be as low as 1.22 eV. The crossing between the spins wasn't calculated.", "If the spin changes on the way, to 1 unpaired electrons, the barrier in HSE06 could be as low as 1.34 eV. The crossing between the spins wasn't calculated."]}, "warnings_in_any_run_including_those_set_aside": {"cutoff_below_recommended": "The cutoff of 420 eV is below the recommended 500 eV.", "changed_orbitals": "An atom's p, d or f electrons moved to other orbitals or atoms between two SCF runs.", "changed_spin": "The magnetic moment of an atom or the cell changed by 0.5 Bohr magnetons between two SCF runs.", "neb_electronic_states": "The barrier may be based on energies from two different electronic states.", "neb_end_point": "The last end point is at least 0.378 eV higher than another geometry on the same side of the energy maximum, so the barrier from this end point is underestimated.", "barrier_in_doubt": "The path is highest at an end point, so it has no barrier, to the accuracy of force_tolerance."}, "run_times": ["a first look at one charge, with several r²SCAN relaxations side by side, in our DFT code (65 atoms): 988 s on 16 vCPUs (AMD EPYC).", "a stretch of the search, which is many r²SCAN relaxations and elastic bands, in our DFT code, 18 runs (65 atoms): 4,198 to 9,197 s each on 16 vCPUs (AMD EPYC, Intel Xeon).", "r²SCAN single point, in our DFT code, 6 runs (65 atoms): 54 to 143 s each on 16 vCPUs (AMD EPYC, Intel Xeon).", "a stretch of the search, which is many r²SCAN relaxations and elastic bands, in our DFT code, 5 runs (217 atoms): 1,240 to 7,085 s each on 32 vCPUs (AMD EPYC, Intel Xeon).", "r²SCAN single point, at the higher cutoff and on the finer mesh, in our DFT code, 8 runs (217 atoms): 499 to 1,263 s each on 16 vCPUs (AMD EPYC, Intel Xeon).", "r²SCAN single point, at the higher cutoff and on the finer mesh, in our DFT code, 7 runs (217 atoms): 399 to 1,209 s each on 32 vCPUs (AMD EPYC, Intel Xeon).", "relaxations in r²SCAN and then in HSE06, in our DFT code, 3 runs (65 atoms): 483 to 1,567 s each on 16 vCPUs (AMD EPYC, Intel Xeon).", "elastic bands in r²SCAN and then in HSE06, with their ends' relaxations, in our DFT code, 5 runs (65 atoms): 1,596 to 3,459 s each on 16 vCPUs (AMD EPYC, Intel Xeon).", "elastic bands in r²SCAN and then in HSE06, with their ends' relaxations, in our DFT code, 9 runs (65 atoms): 1,298 to 4,979 s each on 32 vCPUs (AMD EPYC, Intel Xeon).", "HSE06 single point, in our DFT code, 2 runs (65 atoms): 433 to 458 s each on 16 vCPUs (AMD EPYC, Intel Xeon)."]}